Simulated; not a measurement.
{"formula": "RhGeTe", "space_group": "Pbca", "property": "effective masses", "method": {"name": "r²SCAN without spin–orbit coupling or phonons, as the bare bands' conductivity masses, averaged over each edge's carriers at 300 K", "program": "The DFT code and BoltzTraP2 26.3.1", "known_error": "We have no test on the edges of a gap that may lie between d levels, whose masses depend strongly on the functional."}, "notes": ["A carrier's mass is the harmonic mean over directions.", "The distance to the next band is the least at one k-point, among the states within 0.1 eV of the edge.", "Coordinates of k are in the reciprocal axes of the conventional cell."], "caution": "Some of these results are doubtful; see the notes after them.", "values": {"electron_mass_mₑ": 0.54, "electron_masses_by_direction_mₑ": {"along a": 0.31, "along b": 0.68, "along c": 1.1}, "electron_density_of_states_mass_mₑ": 0.59, "effective_density_of_conduction_states_at_300_K_per_cm3": 1.2e+19, "conduction_bottom_at": "Γ", "distance_to_the_next_conduction_band_eV": 0.24, "hole_mass_mₑ": 0.51, "hole_masses_by_direction_mₑ": {"along a": 0.39, "along b": 0.47, "along c": 0.82}, "hole_density_of_states_mass_mₑ": 1.8, "effective_density_of_valence_states_at_300_K_per_cm3": 6.2e+19, "valence_top_at": "near k = (0, 0.22, 0.14)", "distance_to_the_next_valence_band_eV": 0.0}, "structure": {"cell": {"a": 6.39, "b": 6.423, "c": 11.611}, "sites": [["Rh", "8c", 0.0035, 0.1126, 0.1105], ["Ge", "8c", 0.1549, 0.7322, 0.5699], ["Te", "8c", 0.1161, 0.5022, 0.8261]], "relaxed_in": "r²SCAN", "starting_structure": "a calculated one from the Materials Project"}, "ground_state": {"method": "r²SCAN", "program": "dft", "energy_above_hull_meV_per_atom": 0, "magnetic_order": "none"}, "notes_on_the_results": {"notes": ["The gap of these bands, 0.36 eV, is well under HSE06's with spin–orbit coupling, 0.65, but HSE06 can overstate the gaps of such compounds, so either may be the nearer.", "The remaining notes are on the crystal's structure and ground state.", "The ground state's band edges weren't searched for again with spin–orbit coupling, so its gap with that may be too wide.", "In r²SCAN, a gap as narrow as this crystal's is often half the real one, or less."]}, "run_times": {"this_property": ["r²SCAN single point with band energies, 6 runs (24 atoms, 48 k-points): from 15 s (bands at 30 k-points) to 86 s (bands at 320 k-points) on 16 vCPUs (AMD EPYC), summing to 5.6 min.", "r²SCAN single point with band energies (24 atoms, 48 k-points, bands at 1 k-point): 28 s on 4 vCPUs (AMD EPYC).", "BoltzTraP2, band interpolation and Boltzmann transport (24 atoms, 6 bands, 694 irreducible k-points): 11 s on 4 vCPUs (Intel Xeon).", "Together these used 92 vCPU-minutes."]}}